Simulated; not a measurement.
{"formula": "YRhP", "space_group": "P-6m2", "property": "Bader charges", "method": {"name": "r²SCAN, with Bader's analysis of the density", "program": "our DFT code", "known_error": "In our tests on over 100 crystals, our DFT code's and VASP's mean charges of an element differed by 0.01 e in the median, and by about 0.3 e at most, in perchlorates, where our DFT code's match a calculation with all the electrons."}, "notes": ["A Bader charge is not an oxidation state: in a salt it's usually smaller, and in an alloy it also counts how the atoms share the space.", "Our own script averages the atoms' charges, and gives any maximum of the density on a bond between two like atoms of a non-metal or metalloid to those atoms.", "Electrons between the atoms, as in an electride, count as an atom's unless the density has a maximum there."], "caution": "The crystal's structure or ground state is in some doubt; see the notes after the results.", "values": {"mean_charges_e": {"Y": 1.84, "Rh": -0.91, "P": -0.93}, "mean_basin_volumes_Å3": {"Y": 14.6, "Rh": 21.0, "P": 20.0}}, "structure": {"cell": {"a": 4.031, "c": 3.953}, "sites": [["Y", "1a", 0, 0, 0], ["Rh", "1d", "1/3", "2/3", 0.5], ["P", "1f", "2/3", "1/3", 0.5]], "relaxed_in": "r²SCAN", "starting_structure": "a calculated one from the Alexandria database"}, "ground_state": {"method": "r²SCAN", "program": "our DFT code", "energy_above_hull_meV_per_atom": 44, "magnetic_order": "none"}, "notes_on_the_results": {"notes": ["The remaining notes are on the crystal's structure and ground state.", "Another structure of this formula, one built by analogy with a form of LaRhP, in space group I4_1md, lies 35 meV per atom below the crystal."]}, "run_times": {"this_property": ["Our DFT code, r²SCAN single point with Bader charges (3 atoms, 17×17×17 k-mesh): 22 s on 4 vCPUs (Intel Xeon)."]}}